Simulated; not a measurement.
{"conductor": "TiSi2 (C54)", "space_group": "Fddd (70)", "shape": "a free-standing wire along [010]", "atoms_in_the_bare_cut's_repeat": "Ti5Si10", "nominal_diameter_nm_at_r²SCAN's_lattice": 0.57, "series": ["The wires of TiSi2 (C54) along [010]"], "about": "The ballistic conductance counts the channels that are open along the current, with the atoms at rest. It's the most that this perfect periodic structure could pass, with ideal contacts, and isn't a resistivity: a real line conducts far less once it's longer than a mean free path, and roughness can scatter its surface's states most.", "method": "Plane-wave PAW DFT in VASP, in r²SCAN, PBEsol and RPBE, at 450 eV, with the datasets Si and Ti_pv, about 11 Å of vacuum and no dipole correction. The structure is r²SCAN's, and in PBEsol and RPBE it's scaled evenly to that method's own bulk volume, without being relaxed again. The self-consistent run, which gives the work function, has a Gaussian smearing of 0.06 eV, and k-points that span 60 Å or more. In its fixed potential we took the bands and their slopes at 24 k-points in r²SCAN, on a mesh that is 3 times as fine near the Fermi level. Our own script then continued each level linearly across its cell of that mesh, found the chemical potential at 300 K, and averaged the number of open channels over the electrons' energies. The bulk's values are calculated likewise, along the same direction. The nominal diameter and cross-section are those of a cylinder that holds the conductor's atoms at the bulk's mean volume for an atom. The excess energy is at 0 K, over as much of the bulk crystal as its atoms make. 1 fΩ m² is 10⁻¹⁵ Ω m², and one quantum is 77.5 µS.", "structure_found_by": "Of the round cuts of about this diameter through the crystal, we took the one that breaks the fewest bonds for its girth and keeps near the formula, by a count of bonds and not by DFT. It keeps r²SCAN's bulk lattice along its axis, in the shortest repeat. PBEsol relaxed all its atoms, both as cut and from a shaken start with no symmetry. The shaken one ended 0.398 eV lower, and r²SCAN then relaxed that. Longer repeats and other packings weren't searched, so it needn't be the lowest form, and a real wire might reconstruct or break up. r²SCAN's relaxation has 0.1 eV of smearing, and k-points that span 40 Å or more. With those it also tried a start with parallel moments and one with mixed signs. No moment of 0.1 μB stayed that lowers the cell by 3 meV, so the final runs start with no spin. r²SCAN was also searched again with its final run's settings, from parallel and mixed moments, and the lowest settled state is taken if it's over 3 meV lower, in that method alone and with no further relaxation.", "tests": "Our sums gave free electrons' exact conductance within 1% in one, two and three dimensions, but they can miscount at a node or a small gap, usually upwards, unless the mesh there is very fine. Several metals' bulk conductances are within about 1% of those that a second code, our DFT code, gave by another method, and CoSi's and CuAl2's within 3%. A finer mesh moved most tested bulks' by at most about 1%. In six wires, of Cu, Ru, Mo, NiAl, CoSi and NbAs, a cutoff of 600 eV, 5 Å more vacuum or denser k-points in the self-consistent run moved r²SCAN's conductance by at most 1.3%, its excess energy by 0.2% and its work function by 0.09 eV (2%). Two other settings matter more. ", "lab_check": "The conductance hasn't been checked against measurements. The work functions missed our check, on 24 clean faces of ten elements, in films of 1.5 nm or more, against Derry, Kern and Worth's recommended values (as arXiv:1902.07811 quotes them). On average r²SCAN's were 0.28 eV (5.9%) off, PBEsol's 0.20 eV (4.2%) and RPBE's 0.41 eV (8.7%), mostly too low, where our mark was 5%. Their changes between faces were 38 to 43% off, against a mark of 35%, though about 89% had the right sign.", "doubts": ["Some of these results are doubtful; see the notes after them."], "results": {"r²SCAN": {"ballistic_conductance_along": {"[010]": {"in_quanta_of_2e2_over_h": 0.0117, "per_area_of_the_cross_section_per_fOhm_m2": 0.0036, "the_bulk's_per_fOhm_m2": 0.594, "over_the_bulk's": 0.006, "quanta_with_the_chemical_potential_shifted_by_eV": {"-0.2": 0.941, "-0.1": 0.274, "+0.1": 0.171, "+0.2": 1.41}, "conductivity_over_the_bulk's_if_all_states_had_one_lifetime": 0.0014}}, "gap_eV": 0.29, "density_of_states_at_the_chemical_potential_per_eV_and_atom_of_the_conductor": 0.0076, "the_bulk's_density_of_states": 0.356, "work_function_eV": 4.47, "excess_energy_eV_per_atom": 1.091, "excess_energy_per_nominal_surface_J_m2": 1.78}, "PBEsol": {"lengths_scaled_by": 0.9958, "ballistic_conductance_along": {"[010]": {"in_quanta_of_2e2_over_h": 0.0349, "per_area_of_the_cross_section_per_fOhm_m2": 0.0107, "the_bulk's_per_fOhm_m2": 0.597, "over_the_bulk's": 0.0179, "quanta_with_the_chemical_potential_shifted_by_eV": {"-0.2": 0.974, "-0.1": 0.528, "+0.1": 0.446, "+0.2": 1.2}, "conductivity_over_the_bulk's_if_all_states_had_one_lifetime": 0.0045}}, "gap_eV": 0.23, "density_of_states_at_the_chemical_potential_per_eV_and_atom_of_the_conductor": 0.0231, "the_bulk's_density_of_states": 0.38, "work_function_eV": 4.44, "excess_energy_eV_per_atom": 1.235, "excess_energy_per_nominal_surface_J_m2": 2.03}, "RPBE": {"lengths_scaled_by": 1.0101, "ballistic_conductance_along": {"[010]": {"in_quanta_of_2e2_over_h": 0.0216, "per_area_of_the_cross_section_per_fOhm_m2": 0.0065, "the_bulk's_per_fOhm_m2": 0.585, "over_the_bulk's": 0.011, "quanta_with_the_chemical_potential_shifted_by_eV": {"-0.2": 0.962, "-0.1": 0.403, "+0.1": 0.312, "+0.2": 1.24}, "conductivity_over_the_bulk's_if_all_states_had_one_lifetime": 0.0026}}, "gap_eV": 0.25, "density_of_states_at_the_chemical_potential_per_eV_and_atom_of_the_conductor": 0.0154, "the_bulk's_density_of_states": 0.397, "work_function_eV": 4.34, "excess_energy_eV_per_atom": 0.96, "excess_energy_per_nominal_surface_J_m2": 1.54}}, "agreement_on_the_conductance_per_area": {"[010]": {"range_across_methods_as_percent_of_their_mean": 104, "it_is": "below the bulk's in every method"}}, "inside_the_wire": {"about": "In r²SCAN.", "a_bond_joins_atoms_of_the_ideal_cut_within_A": 3.06, "percent_of_the_bulk's_bonds_lost": 44, "mean_change_in_a_bond's_length_percent": 3.7, "widest_distance_across_between_nuclei_A": 4.9, "percent_of_atoms_that_lost_a_bond": 100}, "structure_in_r²SCAN": {"repeat_A": [[8.2338, 0.0, 0.0]], "currents'_directions": {"[010]": [1.0, 0.0, 0.0]}, "atoms_A": [["Ti", 4.288, 3.347, 6.552], ["Si", 1.869, 2.998, 5.975], ["Si", 6.662, 2.746, 6.006], ["Ti", 1.722, 3.905, 8.592], ["Si", 4.128, 5.051, 8.716], ["Si", 7.516, 5.152, 9.058], ["Ti", -0.004, 4.893, 6.709], ["Si", 5.842, 5.46, 7.179], ["Si", 2.517, 5.353, 6.755], ["Ti", 6.323, 3.064, 8.537], ["Si", 0.209, 2.173, 7.438], ["Si", 3.903, 2.752, 9.137], ["Si", 0.16, 3.57, 4.478], ["Si", 4.084, 5.513, 5.137], ["Ti", 6.316, 4.854, 4.733]]}, "notes_on_the_results": {"doubts": ["An atom moved by 1.4 Å from the ideal cut, so this has partly rebuilt itself, and may no longer have the named faces or the crystal's packing.", "In r²SCAN, PBEsol and RPBE it has a gap, so only thermal carriers conduct, and their number is very unsure, as these functionals usually underestimate gaps. The work function is then counted from within that gap."]}, "run_times": ["r²SCAN relaxation of a bulk crystal, in VASP, 2 runs (6 atoms): 101 to 345 s each on 16 vCPUs (AMD EPYC).", "r²SCAN bands of a bulk crystal, in VASP (6 atoms): 865 s on 32 vCPUs (AMD EPYC).", "PBEsol relaxation of a bulk crystal, in VASP, 2 runs (6 atoms): 52 to 232 s each on 16 vCPUs (AMD EPYC).", "PBEsol bands of a bulk crystal, in VASP (6 atoms): 338 s on 32 vCPUs (Intel Xeon).", "RPBE relaxation of a bulk crystal, in VASP, 2 runs (6 atoms): 48 to 154 s each on 16 vCPUs (AMD EPYC).", "RPBE bands of a bulk crystal, in VASP (6 atoms): 447 s on 32 vCPUs (AMD EPYC).", "PBEsol relaxation of a wire, in VASP, which ended unfinished, 2 runs (15 atoms): 358 to 425 s each on 32 vCPUs (AMD EPYC).", "PBEsol relaxation of a wire, in VASP, 2 runs (15 atoms): 47 to 412 s each on 32 vCPUs (AMD EPYC).", "r²SCAN relaxation of a wire, in VASP (15 atoms): 239 s on 32 vCPUs (AMD EPYC).", "r²SCAN single point of a wire, in VASP, 4 runs (15 atoms): 208 to 987 s each on 32 vCPUs (AMD EPYC, Intel Xeon).", "r²SCAN bands of a wire, in VASP (15 atoms): 697 s on 32 vCPUs (AMD EPYC).", "r²SCAN single point of a bulk crystal, in VASP (6 atoms): 210 s on 16 vCPUs (Intel Xeon).", "PBEsol bands of a wire, in VASP (15 atoms): 256 s on 32 vCPUs (AMD EPYC).", "PBEsol single point of a bulk crystal, in VASP (6 atoms): 217 s on 16 vCPUs (AMD EPYC).", "RPBE bands of a wire, in VASP (15 atoms): 265 s on 32 vCPUs (AMD EPYC).", "RPBE single point of a bulk crystal, in VASP (6 atoms): 117 s on 16 vCPUs (AMD EPYC)."]}